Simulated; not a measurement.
{"formula": "FeRhPtGa", "space_group": "I-4m2", "property": "relaxed structure and formation energy", "method": {"name": "r²SCAN", "program": "our DFT code", "known_error": "On magnetic metals in our tests, it missed measured formation enthalpies by 0.08 eV per atom and volumes by 2% on average. Its competing phases and elements may have used any of our builds. Put on one zero, their energies agreed within 0.13 meV per atom in nine of ten, but about one magnetic run in fifty ended in another state."}, "notes": ["A learned potential took the relaxation's first steps, and DFT finished it. No distortion of lower symmetry was looked for, except any that an order of spins or orbitals brings, so the crystal may be unstable against one.", "The values with spin–orbit coupling rest on a further run, with no atom moved and the spins started along c. All the others leave it out. In our tests on six compounds, our DFT code and VASP differed by 0.01 eV per atom on average in the coupling's effect on the formation energy.", "The hull is built from a list of measured and predicted phases of these elements, in the same method. Most of those were relaxed by a learned potential and then loosely by DFT, which in a few left the potential's cell as it was.", "In our tests the cohesive energies of 22 transition metals missed by 0.4 eV per atom on average, and a compound carries its elements' errors in proportion.", "The states at the Fermi level are averaged over about 0.1 eV.", "Our list of phases has no other structure of this formula, so none was compared.", "r²SCAN puts the magnetic metals Cr, Fe and Co too low in energy beside many of their compounds, so one that has been made can seem unstable, most of all where that element is among its competing phases. In our tests, the formation energies of CoSb, Co₂P, Zr₂Co, HfCo₂, FeGe, FeSi and Cr₃Si lay about 0.1 to 0.2 eV per atom above measured ones, but those of Pt's alloys with Cr or Fe (CrPt₃, FePt, FePt₃ and Fe₃Pt) lay about as far below.", "r²SCAN can give a metal moments that are too large, or that the real one lacks, and can choose the wrong order."], "values": {"formation_energy_eV_per_atom": -0.528, "energy_above_hull_meV_per_atom": 9, "cohesive_energy_eV_per_atom": 5.18, "band_gap_eV": 0.0, "states_at_fermi_level_per_eV_per_atom": 0.23, "unenhanced_sommerfeld_coefficient_mJ_per_K2_per_mol_of_atoms": 0.54, "density_g_per_cm3": 12.69, "volume_Å3_per_atom": 13.86, "magnetic_order": "ferromagnetic", "kind_of_order_is_decided_in_this_method": true, "net_moment_μB_per_formula_unit": 4.04, "formation_energy_with_spin_orbit_eV_per_atom": -0.516, "band_gap_with_spin_orbit_eV": 0.0, "states_at_fermi_level_with_spin_orbit_per_eV_per_atom": 0.24, "dimensions_of_bonding": 3, "is_polar": false, "nearest_neighbours_Å": {"Fe–Pt": 2.65, "Fe–Rh": 2.65, "Rh–Ga": 2.65}, "neighbours": {"Fe": "4 Rh at 2.65 Å, 4 Pt at 2.65 Å and 4 Ga at 2.83 Å [cuboctahedron]", "Rh": "4 Fe at 2.65 Å, 4 Ga at 2.65 Å and 4 Pt at 2.83 Å [cuboctahedron]", "Pt": "4 Fe at 2.65 Å, 4 Ga at 2.65 Å and 4 Rh at 2.83 Å [cuboctahedron]", "Ga": "4 Rh at 2.65 Å, 4 Pt at 2.65 Å and 4 Fe at 2.83 Å [cuboctahedron]"}, "shortest_distances_of_other_pairs_Å": {"Fe–Fe": 4.0, "Rh–Rh": 4.0, "Pt–Pt": 4.0, "Ga–Ga": 4.0}, "lowest_mixture_of_other_formulas": [{"formula": "FeRh4Ga3", "space_group": "P4/mmm", "share_of_atoms": 0.5, "formation_energy_eV_per_atom": -0.642, "structure_is_from": "Alexandria"}, {"formula": "FePt", "space_group": "P4/mmm", "share_of_atoms": 0.375, "formation_energy_eV_per_atom": -0.341, "structure_is_from": "the Materials Project"}, {"formula": "PtGa", "space_group": "P6_3/mmc", "share_of_atoms": 0.125, "formation_energy_eV_per_atom": -0.708, "structure_is_from": "Alexandria"}], "energy_above_that_mixture_meV_per_atom": 9}, "structure": {"cell": {"a": 3.997, "c": 6.94}, "sites": [["Fe", "2a", 0, 0, 0], ["Rh", "2c", 0, 0.5, 0.25], ["Pt", "2d", 0, 0.5, 0.75], ["Ga", "2b", 0, 0, 0.5]], "relaxed_in": "r²SCAN", "before_relaxation": {"source": "a calculated one from the Alexandria database", "space_group": "F-43m", "cell": {"a": 6.104}, "sites": [["Fe", "4a", 0, 0, 0], ["Rh", "4c", 0.25, 0.25, 0.25], ["Pt", "4d", 0.75, 0.75, 0.75], ["Ga", "4b", 0.5, 0.5, 0.5]]}}, "notes_on_the_results": {"notes": ["The crystal's relaxation began in space group F-43m with 4 atoms in the primitive cell, and didn't keep that symmetry.", "The formation energy is relative to ferromagnetic bcc Fe, fcc Rh, fcc Pt and α-Ga."]}, "run_times": {"relaxation_and_ground_state": ["The learned potential PET-OMat, first guess at the structure, which DFT may not use (4 atoms): 9 s on 4 vCPUs (Intel Xeon).", "Our DFT code, r²SCAN single point, 8 runs: from 5 s (4 atoms, 9×9×9 k-mesh, light settings) to 47 s (4 atoms, 3,888 k-points, spin-polarised) on 4 vCPUs (Intel Xeon), summing to 2.2 min.", "Our DFT code, r²SCAN single point, 5 runs (spin-polarised): from 9 s (16 atoms, 256 k-points, light settings) to 76 s (16 atoms, 1,024 k-points) on 16 vCPUs, summing to 2.9 min.", "Our DFT code, r²SCAN relaxation (4 atoms, 9×9×9 k-mesh, spin-polarised, 4 steps): 13 s on 4 vCPUs (Intel Xeon).", "Our DFT code, r²SCAN relaxation, 6 runs (spin-polarised): from 9 s (8 atoms, 392 k-points, 6 steps) to 57 s (16 atoms, 200 k-points, 9 steps) on 16 vCPUs, summing to 2.4 min.", "Our DFT code, r²SCAN single point with band energies (4 atoms, 3,888 k-points, bands at 336 k-points, spin-polarised): 13 s on 16 vCPUs (AMD EPYC).", "Our DFT code, r²SCAN single point with density of states (4 atoms, 15×15×15 k-mesh, spin-polarised): 13 s on 16 vCPUs (AMD EPYC).", "Our DFT code, r²SCAN+SOC single point with density of states (4 atoms, 15×15×15 k-mesh): 25 s on 16 vCPUs (AMD EPYC).", "Together these used 1.8 vCPU-hours."]}}